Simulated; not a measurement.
{"material": "amorphous GeO₂", "defect": "Re in place of Ge", "method": "These results are calculated by density functional theory, in the hybrid HSE06 unless a key names another functional. The film is modelled by 6 periodic cells, with no surface, which were chosen from 11 for a low energy and a wide gap. First the learned potential PET-MAD-S 1.6 quenched them from the melt at about 60 K/ps, with springs to keep hot anions from pairing. r²SCAN then aged each by keeping whichever of over 100 local disturbances lowered it, and r²SCAN+rVV10 relaxed it to zero stress. Plain r²SCAN then relaxed its atoms once more. Each site is a random Ge atom of a cell. The film only relaxes about the defect, and isn't melted or annealed with it, so an impurity that was there during growth may be bonded otherwise. Our plane-wave PAW DFT code relaxed each charge at fixed volume and spin, first in r²SCAN (500 eV) from distorted starts and from the neighbouring charges' structures, and then in HSE06 (450 eV) from the best of those, at the k-point (¼, ¼, ¼), with Γ too for the band edges. Spin–orbit coupling and zero-point motion are left out. Charged cells have Kumagai and Oba's correction, and vertical levels that of Gake et al., both in our own code, with the film's dielectric constants from perturbation theory in r²SCAN, at Γ in one to three of its cells.", "known_error": "In our tests, mostly on vacancies, H and main-group guests in oxides and nitrides, a site's thermodynamic level in HSE06 moved by 0.05 eV in VASP at the same structures (root mean square), by 0.2 in a cell four times as large, and by 0.2 with 60% more starts, which moved a mean of six sites by 0.1. Most hardly moved, and a few by 1 eV or more. Those starts moved HSE06's vertical levels by 0.4 eV, and formation energies in both HSE06 and r²SCAN by 0.2, apart from two sites in Si₃N₄. Where we compared them, HSE06's gaps of such cells lay from about 1.5 eV under measured ones (SiO₂ and AlN) to about 1 over (Nb₂O₅), so whether a level near an edge is in a real film's gap isn't settled.", "check_against_measurements": "In HSE06, eleven vertical levels in amorphous oxides were 0.9 eV from measured absorption, photoemission and detrapping energies (root mean square), which misses our bar of 0.6, though an absorption also has the attraction that these leave out. The error in a change was 1.2 eV, against 2.1 for predicting none. HSE06's thermodynamic levels in two silicate glasses failed against redox potentials in melts: under 80% of pairs were in order, and changes were worse than predicting none. A melt compensates each charge and these cells don't, and the errors follow the defect's charge, by about 1 eV for each unit.", "definitions": "A level is the Fermi level at which two relaxed charges are equal in energy, whatever barrier lies between them. A vertical level keeps the atoms of its first charge, and has no attraction between electron and hole. Each method's edges are its own highest filled and lowest empty levels of the same cell with nothing added. They can be tail states, and they and the film's own traps can lie on the miscoordinated atoms that a fast quench leaves. U is the level at which a charge gains an electron less that at which it loses one. It is given only at sites where every carrier is on or beside the defect, and the spin on the Re changes in both steps with no bond between anions made or broken, so its mean needn't be the difference of the mean levels. A carrier counts as spread if under about half of it lies in a sphere of 15 atoms' volume. So small a cell can't hold a shallow, hydrogen-like state. A state with no unpaired electron is spin-restricted. Each method has its own state of each charge, which is the lowest that it found, except that one with a spread carrier has to be 0.7 eV lower to count, and one with a carrier trapped elsewhere 0.5 eV. Charges that weren't tried can be lower, as the film itself can trap further carriers. A bond is any contact within 0.45 Å of the covalent radii's sum that no third atom bridges at over 80°. Formation energies have the Fermi level at the method's own valence edge, and exchange atoms with hcp Re and Ge. They leave out what the glass itself gained, where undoing the defect shows a gain. If the Re held all the change, its formal valence would be the charge plus 4. An atom's spin or share is that in its Voronoi cell.", "charges_tried": ["+2", "+1", "0", "−1"], "charges_left_out_as_too_large_for_the_cell": ["+3"], "site": "5 of 6", "place_angstrom": [8.05, 2.21, 1.78], "bonds_of_the_Ge_that_was_there_in_r2scan": "O at 1.74, O at 1.74, O at 1.75, O at 1.75 Å", "the_host_cells_atoms_by_number_of_bonds_in_r2scan": {"Ge": {"4": 36}, "O": {"2": 72}}, "structure_before_relaxing_made_from_the_r2scan_host": {"lattice_angstrom": [[12.326, -0.205, -0.277], [-0.206, 11.805, -0.128], [-0.279, -0.127, 11.4]], "positions_angstrom": {"Ge1": [4.34, 6.1, 3.84], "Ge2": [3.3, 0.14, 9.24], "Ge3": [2.19, 4.35, 8.9], "Ge4": [5.08, 2.06, 2.57], "Ge5": [4.16, 5.97, 7.0], "Ge6": [8.89, 7.92, 3.61], "Ge7": [11.45, 9.47, 8.55], "Ge8": [5.05, 1.23, 6.77], "Ge9": [4.36, 2.43, 10.8], "Ge10": [7.1, 5.72, 4.65], "Ge11": [1.97, 9.57, 7.82], "Ge12": [6.59, 3.94, 7.17], "Ge13": [1.63, 4.59, 3.51], "Ge14": [11.07, 9.94, 3.8], "Ge15": [8.91, 7.89, 9.43], "Ge16": [0.25, 2.47, 1.56], "Ge17": [8.96, 4.91, 8.85], "Ge18": [4.72, 11.15, 3.91], "Ge19": [4.97, 8.71, 7.75], "Ge20": [1.49, 6.27, 11.2], "Ge21": [6.52, 8.93, 5.05], "Ge22": [4.21, 7.78, 1.2], "Ge23": [-0.07, 11.8, -0.16], "Ge24": [9.91, 2.14, 8.42], "Ge25": [1.78, 11.07, 4.94], "Ge26": [0.57, 1.84, 8.25], "Ge27": [-0.16, 6.57, 2.27], "Ge28": [1.33, 9.04, 0.97], "Ge29": [6.85, 10.15, 9.62], "Ge30": [10.08, 4.5, 0.68], "Ge31": [7.22, 1.48, 10.13], "Ge32": [10.77, -0.15, 6.56], "Ge33": [2.85, 2.35, 4.96], "Ge34": [10.52, 0.23, 1.87], "Ge35": [7.4, 8.48, 0.58], "O36": [3.23, 10.33, 4.32], "O37": [3.37, 3.57, 9.93], "O38": [3.03, 5.42, 2.92], "O39": [0.95, 1.52, 0.26], "O40": [9.11, 6.57, 8.31], "O41": [0.83, 5.72, 1.1], "O42": [0.9, 7.92, 10.92], "O43": [11.26, 3.22, 0.68], "O44": [4.82, 0.31, 2.57], "O45": [10.51, 10.1, 7.22], "O46": [8.13, 7.38, 10.91], "O47": [8.25, 8.95, 4.89], "O48": [11.92, 1.11, 2.44], "O49": [7.26, 4.5, 8.68], "O50": [7.61, 4.64, 5.91], "O51": [4.96, 4.43, 6.87], "O52": [0.27, 5.69, 3.72], "O53": [1.84, 3.76, 5.03], "O54": [7.19, -0.01, 9.24], "O55": [3.48, 6.52, 0.2], "O56": [4.59, 0.12, 8.04], "O57": [5.86, 2.55, 9.88], "O58": [3.05, 9.11, 1.33], "O59": [0.45, 8.76, 8.11], "O60": [2.81, 5.73, 8.04], "O61": [5.49, 0.42, 5.3], "O62": [8.57, 6.21, 3.86], "O63": [5.26, 9.51, 9.26], "O64": [1.95, 0.91, 4.52], "O65": [11.51, 1.82, 9.05], "O66": [6.77, 2.4, 2.94], "O67": [8.04, 8.41, 2.18], "O68": [6.19, 7.2, 5.11], "O69": [1.93, 1.17, 9.05], "O70": [0.47, 10.14, 4.3], "O71": [5.85, 9.59, 6.51], "O72": [3.6, 6.4, 5.4], "O73": [4.69, 7.49, 2.85], "O74": [10.52, 8.55, 9.69], "O75": [5.76, 5.04, 3.75], "O76": [10.76, 0.04, 0.12], "O77": [9.85, 3.79, 7.83], "O78": [0.74, 10.65, 0.89], "O79": [4.7, 2.92, 1.1], "O80": [6.48, 2.19, 7.13], "O81": [3.96, 0.72, 10.73], "O82": [5.35, 7.01, 7.78], "O83": [0.32, 8.25, 2.21], "O84": [8.77, 2.19, 9.74], "O85": [7.5, 10.12, -0.07], "O86": [5.73, 8.04, 0.39], "O87": [-0.04, 0.96, 6.87], "O88": [5.91, 9.89, 3.72], "O89": [9.18, 1.11, 2.51], "O90": [10.6, 8.24, 3.83], "O91": [9.54, 0.94, 7.18], "O92": [7.43, 1.29, 0.43], "O93": [7.95, 9.15, 8.67], "O94": [2.52, 10.31, 9.31], "O95": [3.27, 8.54, 7.31], "O96": [9.59, 4.95, 10.46], "O97": [1.19, 3.42, 7.83], "O98": [1.78, 10.89, 6.68], "O99": [1.07, 5.17, 9.96], "O100": [1.54, 3.29, 2.34], "O101": [10.51, 5.95, 1.6], "O102": [3.54, 2.09, 6.54], "O103": [10.4, 10.38, 2.26], "O104": [-0.26, 11.12, 9.6], "O105": [10.32, 11.2, 4.77], "O106": [8.61, 3.82, 1.36], "O107": [4.12, 2.75, 3.84], "Re108": [8.05, 2.21, 1.78]}}, "gap_in_hse06_ev": 5.19, "gap_in_r2scan_ev": 3.9, "levels": [{"charges": "+2/+1", "above_valence_edge_in_hse06_ev": 2.02, "below_conduction_edge_in_hse06_ev": 3.18, "above_valence_edge_in_r2scan_ev": 1.24}, {"charges": "+1/0", "above_valence_edge_in_hse06_ev": 3.17, "below_conduction_edge_in_hse06_ev": 2.02, "above_valence_edge_in_r2scan_ev": 2.34}, {"charges": "0/−1", "above_valence_edge_in_hse06_ev": 4.18, "below_conduction_edge_in_hse06_ev": 1.01, "above_valence_edge_in_r2scan_ev": 3.23}], "vertical_levels": [{"from_charge": "+2", "to_charge": "+1", "above_valence_edge_in_hse06_ev": 3.21, "below_conduction_edge_in_hse06_ev": 1.98}, {"from_charge": "+1", "to_charge": "+2", "above_valence_edge_in_hse06_ev": 0.38, "below_conduction_edge_in_hse06_ev": 4.82}, {"from_charge": "+1", "to_charge": "0", "above_valence_edge_in_hse06_ev": 4.54, "below_conduction_edge_in_hse06_ev": 0.65}, {"from_charge": "0", "to_charge": "+1", "above_valence_edge_in_hse06_ev": 1.48, "below_conduction_edge_in_hse06_ev": 3.72}, {"from_charge": "0", "to_charge": "−1", "above_valence_edge_in_hse06_ev": 5.89, "below_conduction_edge_in_hse06_ev": -0.7, "notes_on_hse06": ["Here it lies within the conduction band."]}, {"from_charge": "−1", "to_charge": "0", "above_valence_edge_in_hse06_ev": 2.81, "below_conduction_edge_in_hse06_ev": 2.38}], "u_by_charge_in_hse06_ev": {"+1": 1.16, "0": 1.01}, "states_in_hse06": [{"charge": "+2", "unpaired_electrons": 1, "carriers": "on or beside the defect", "lowest_of_the_charges_tried_at_fermi_levels": "below 2.02 eV", "formation_energy_in_r2scan_ev": -1.25, "correction_included_in_hse06_ev": 1.39, "bonds_of_the_added_Re": "O at 1.65, O at 1.78, O at 1.80, O at 2.14, O at 2.21 Å", "atoms_with_most_spin": [{"atom": "Re108", "spin": 0.67}, {"atom": "O106", "spin": 0.14, "from_the_added_atom_angstrom": 1.8, "bonds": "Re at 1.80, Ge at 1.83 Å"}], "other_minima": [{"uncorrected_energy_over_this_in_hse06_ev": 0.16, "unpaired_electrons": 1}], "unpaired_electrons_tried_in_either_method": [1], "starts": {"HSE06": 3, "r²SCAN": 10}, "largest_force_ev_per_angstrom": 0.021, "relaxed_positions_of_atoms_that_moved_over_0.15_angstrom": {"Ge1": [4.26, 5.95, 3.78], "Ge3": [2.49, 4.23, 8.94], "Ge4": [4.93, 1.99, 2.56], "Ge7": [11.47, 9.48, 8.36], "Ge9": [4.55, 2.36, 10.87], "Ge11": [1.96, 9.59, 7.65], "Ge12": [6.51, 3.87, 7.03], "Ge13": [1.46, 4.57, 3.56], "Ge14": [10.81, 10.29, 3.73], "Ge16": [-0.24, 2.64, 1.45], "Ge17": [8.71, 4.94, 8.89], "Ge18": [4.6, 11.06, 3.82], "Ge20": [1.65, 6.07, 11.27], "Ge23": [-0.09, 11.66, -0.28], "Ge24": [10.03, 2.21, 8.6], "Ge25": [1.63, 11.13, 4.72], "Ge27": [-0.02, 6.69, 2.27], "Ge28": [1.5, 8.96, 0.8], "Ge30": [10.12, 4.8, 0.58], "Ge31": [7.55, 1.34, 10.56], "Ge32": [10.78, 0.01, 6.59], "Ge34": [9.94, 0.1, 1.23], "O36": [3.03, 10.34, 4.05], "O37": [3.9, 3.4, 9.64], "O38": [3.0, 5.07, 2.93], "O39": [0.55, 1.38, 0.58], "O40": [8.89, 6.59, 8.35], "O41": [0.96, 5.68, 1.23], "O42": [1.01, 7.68, 10.88], "O43": [11.35, 3.65, 0.18], "O45": [10.53, 10.17, 7.06], "O46": [8.35, 7.58, 11.01], "O48": [10.55, 1.67, 1.91], "O49": [7.12, 4.31, 8.6], "O51": [4.91, 4.43, 6.71], "O52": [0.29, 5.86, 3.78], "O54": [7.12, 0.04, 9.53], "O55": [3.62, 6.36, 0.24], "O57": [6.32, 2.48, 10.89], "O58": [3.22, 9.08, 1.08], "O61": [5.37, 0.32, 5.21], "O65": [11.66, 1.92, 9.13], "O66": [6.78, 2.25, 2.67], "O69": [1.97, 1.17, 9.25], "O70": [0.21, 10.59, 3.89], "O73": [4.49, 7.39, 2.84], "O74": [10.58, 8.51, 9.48], "O76": [10.68, -0.43, -0.22], "O77": [9.86, 3.87, 8.11], "O78": [0.86, 10.55, 0.63], "O79": [4.41, 2.83, 1.14], "O80": [6.39, 2.13, 7.03], "O81": [4.21, 0.66, 10.64], "O83": [0.54, 8.32, 2.15], "O84": [9.03, 2.05, 10.04], "O86": [5.86, 7.87, 0.4], "O88": [5.77, 9.79, 3.71], "O89": [9.1, 2.53, 4.05], "O90": [10.53, 8.56, 3.73], "O91": [9.61, 1.05, 7.36], "O92": [8.38, 0.97, 0.91], "O94": [2.49, 10.33, 9.15], "O96": [8.87, 4.99, 10.62], "O97": [1.42, 3.37, 7.86], "O98": [1.64, 10.82, 6.44], "O99": [1.42, 4.75, 10.21], "O100": [0.78, 3.19, 2.69], "O101": [10.64, 6.19, 1.48], "O103": [9.83, 10.71, 2.3], "O104": [-0.26, 11.14, 9.44], "O105": [10.2, 11.53, 4.79], "O106": [8.93, 3.92, 1.65], "Re108": [8.54, 2.38, 2.5]}}, {"charge": "+1", "unpaired_electrons": 2, "carriers": "on or beside the defect", "lowest_of_the_charges_tried_at_fermi_levels": "above 2.02 eV and below 3.17 eV", "formation_energy_in_r2scan_ev": -0.01, "correction_included_in_hse06_ev": 0.4, "bonds_of_the_added_Re": "O at 1.65, O at 1.82, O at 1.85, O at 2.20 Å", "atoms_with_most_spin": [{"atom": "Re108", "spin": 1.48}, {"atom": "O66", "spin": 0.18, "from_the_added_atom_angstrom": 1.8, "bonds": "Ge at 1.77, Re at 1.82 Å"}, {"atom": "O106", "spin": 0.16, "from_the_added_atom_angstrom": 1.9, "bonds": "Ge at 1.77, Re at 1.85 Å"}], "other_minima": [{"uncorrected_energy_over_this_in_hse06_ev": 0.01, "unpaired_electrons": 0}, {"uncorrected_energy_over_this_in_hse06_ev": 0.06, "unpaired_electrons": 0}], "unpaired_electrons_tried_in_either_method": [0, 2], "starts": {"HSE06": 3, "r²SCAN": 19}, "largest_force_ev_per_angstrom": 0.007, "relaxed_positions_of_atoms_that_moved_over_0.15_angstrom": {"Ge3": [2.51, 4.22, 8.95], "Ge4": [4.72, 1.89, 2.49], "Ge8": [4.98, 1.17, 6.64], "Ge9": [4.56, 2.34, 10.85], "Ge14": [10.76, 10.29, 3.71], "Ge16": [-0.02, 2.54, 1.45], "Ge18": [4.48, 11.04, 3.85], "Ge20": [1.67, 6.06, 11.31], "Ge23": [-0.06, 11.67, -0.27], "Ge24": [10.03, 2.21, 8.55], "Ge25": [1.55, 11.08, 4.83], "Ge28": [1.43, 8.92, 0.87], "Ge30": [10.18, 4.7, 0.52], "Ge31": [7.64, 1.41, 10.64], "Ge34": [10.07, 0.24, 1.34], "O36": [2.98, 10.26, 4.27], "O37": [3.93, 3.38, 9.61], "O38": [3.04, 5.19, 2.98], "O39": [0.78, 1.39, 0.42], "O40": [8.82, 6.6, 8.21], "O41": [0.99, 5.67, 1.26], "O42": [1.03, 7.66, 10.92], "O43": [11.44, 3.54, 0.27], "O44": [4.46, 0.17, 2.51], "O45": [10.58, 10.11, 7.07], "O47": [8.15, 9.11, 4.82], "O48": [11.04, 1.49, 2.09], "O49": [7.21, 4.28, 8.7], "O54": [7.24, 0.11, 9.59], "O55": [3.64, 6.37, 0.3], "O56": [4.52, 0.02, 7.86], "O57": [6.32, 2.48, 10.97], "O60": [2.91, 5.73, 8.18], "O61": [5.33, 0.37, 5.14], "O62": [8.62, 6.31, 4.04], "O65": [11.65, 1.94, 9.11], "O66": [6.49, 1.99, 2.54], "O67": [7.93, 8.23, 2.19], "O70": [0.17, 10.54, 3.94], "O74": [10.52, 8.46, 9.5], "O76": [10.72, -0.31, -0.16], "O78": [0.8, 10.5, 0.68], "O79": [4.23, 2.75, 1.06], "O81": [4.28, 0.64, 10.55], "O84": [9.01, 2.22, 9.99], "O88": [5.69, 9.81, 3.69], "O89": [8.86, 2.76, 4.02], "O90": [10.49, 8.55, 3.71], "O91": [9.59, 0.95, 7.42], "O92": [8.53, 1.14, 0.95], "O96": [9.45, 5.18, 10.38], "O97": [1.42, 3.39, 7.87], "O98": [1.49, 10.77, 6.54], "O99": [1.46, 4.73, 10.25], "O100": [1.14, 3.16, 2.55], "O101": [10.61, 6.07, 1.51], "O103": [9.78, 10.72, 2.29], "O105": [10.17, 11.49, 4.82], "O106": [8.8, 3.93, 1.32], "Re108": [8.19, 2.65, 2.51]}}, {"charge": "0", "unpaired_electrons": 1, "carriers": "on or beside the defect", "lowest_of_the_charges_tried_at_fermi_levels": "above 3.17 eV and below 4.18 eV", "formation_energy_in_r2scan_ev": 2.33, "bonds_of_the_added_Re": "O at 1.65, O at 1.82, O at 1.84, Ge at 2.82 Å", "atoms_with_most_spin": [{"atom": "Re108", "spin": 0.8}, {"atom": "O106", "spin": 0.12, "from_the_added_atom_angstrom": 1.8, "bonds": "Ge at 1.77, Re at 1.84 Å"}, {"atom": "O66", "spin": 0.11, "from_the_added_atom_angstrom": 1.8, "bonds": "Ge at 1.77, Re at 1.82 Å"}], "other_minima": [{"uncorrected_energy_over_this_in_hse06_ev": 0.31, "unpaired_electrons": 1}, {"uncorrected_energy_over_this_in_hse06_ev": 0.38, "unpaired_electrons": 3}], "unpaired_electrons_tried_in_either_method": [1, 3], "starts": {"HSE06": 5, "r²SCAN": 21}, "largest_force_ev_per_angstrom": 0.034, "relaxed_positions_of_atoms_that_moved_over_0.15_angstrom": {"Ge3": [2.52, 4.22, 8.99], "Ge4": [4.92, 2.05, 2.62], "Ge9": [4.6, 2.34, 10.92], "Ge10": [7.19, 5.56, 4.47], "Ge13": [1.48, 4.58, 3.57], "Ge14": [10.81, 10.3, 3.68], "Ge16": [-0.11, 2.54, 1.52], "Ge17": [8.79, 4.95, 8.8], "Ge20": [1.64, 6.08, 11.29], "Ge24": [9.99, 2.21, 8.55], "Ge25": [1.61, 11.11, 4.76], "Ge27": [-0.03, 6.68, 2.27], "Ge28": [1.5, 8.97, 0.82], "Ge30": [10.11, 4.82, 0.6], "Ge31": [7.65, 1.32, 10.68], "Ge34": [10.0, 0.22, 1.34], "O36": [3.05, 10.37, 4.12], "O37": [3.92, 3.37, 9.68], "O38": [2.97, 5.24, 3.0], "O39": [0.72, 1.46, 0.42], "O40": [8.86, 6.61, 8.24], "O41": [0.93, 5.68, 1.22], "O42": [1.02, 7.69, 10.9], "O43": [11.28, 3.55, 0.44], "O45": [10.58, 10.14, 7.08], "O46": [8.25, 7.48, 10.92], "O48": [11.04, 1.39, 2.13], "O49": [7.15, 4.35, 8.69], "O54": [7.19, 0.06, 9.57], "O55": [3.6, 6.37, 0.29], "O57": [6.35, 2.44, 10.91], "O58": [3.23, 9.11, 1.06], "O60": [2.91, 5.73, 8.22], "O62": [8.75, 6.31, 4.06], "O64": [1.82, 0.99, 4.49], "O65": [11.63, 1.98, 9.09], "O67": [7.97, 8.22, 2.23], "O68": [6.24, 7.11, 4.91], "O69": [1.97, 1.17, 9.22], "O70": [0.22, 10.53, 3.92], "O73": [4.44, 7.49, 2.89], "O74": [10.57, 8.48, 9.5], "O76": [10.74, -0.36, -0.14], "O78": [0.86, 10.56, 0.67], "O79": [4.39, 2.83, 1.15], "O81": [4.2, 0.65, 10.65], "O83": [0.61, 8.29, 2.19], "O84": [8.98, 2.18, 9.96], "O85": [7.39, 10.08, 0.03], "O86": [5.84, 7.82, 0.42], "O88": [5.76, 9.81, 3.66], "O89": [9.25, 3.05, 4.22], "O90": [10.55, 8.56, 3.74], "O91": [9.6, 0.98, 7.37], "O92": [8.47, 0.93, 0.88], "O96": [9.41, 5.14, 10.41], "O97": [1.44, 3.39, 7.89], "O98": [1.62, 10.78, 6.48], "O99": [1.43, 4.74, 10.24], "O100": [1.08, 3.18, 2.58], "O101": [10.65, 6.25, 1.47], "O103": [9.8, 10.66, 2.28], "O105": [10.22, 11.5, 4.8], "O106": [8.68, 4.29, 1.5], "Re108": [8.17, 3.36, 3.01]}}, {"charge": "−1", "unpaired_electrons": 2, "carriers": "on or beside the defect", "lowest_of_the_charges_tried_at_fermi_levels": "above 4.18 eV", "formation_energy_in_r2scan_ev": 5.56, "correction_included_in_hse06_ev": 0.12, "bonds_of_the_added_Re": "O at 1.71, O at 1.85, O at 1.88, O at 2.48, Ge at 2.49 Å", "atoms_with_most_spin": [{"atom": "Re108", "spin": 1.37}, {"atom": "O89", "spin": 0.26, "from_the_added_atom_angstrom": 1.7, "bonds": "Re at 1.71 Å"}, {"atom": "O66", "spin": 0.15, "from_the_added_atom_angstrom": 1.8, "bonds": "Ge at 1.74, Re at 1.85 Å"}, {"atom": "O106", "spin": 0.15, "from_the_added_atom_angstrom": 1.9, "bonds": "Ge at 1.74, Re at 1.88 Å"}], "unpaired_electrons_tried_in_either_method": [0, 2, 4], "starts": {"HSE06": 1, "r²SCAN": 17}, "largest_force_ev_per_angstrom": 0.019, "relaxed_positions_of_atoms_that_moved_over_0.15_angstrom": {"Ge1": [4.51, 6.24, 4.07], "Ge3": [2.5, 4.2, 9.0], "Ge4": [4.66, 2.01, 2.58], "Ge6": [8.68, 7.84, 3.74], "Ge8": [4.88, 1.19, 6.71], "Ge9": [4.57, 2.32, 10.92], "Ge10": [7.45, 4.78, 4.18], "Ge14": [10.64, 10.21, 3.8], "Ge16": [0.11, 2.58, 1.56], "Ge18": [4.38, 11.13, 3.84], "Ge20": [1.63, 6.08, 11.29], "Ge21": [6.19, 8.91, 4.97], "Ge24": [10.01, 2.2, 8.62], "Ge25": [1.46, 11.09, 4.9], "Ge27": [-0.04, 6.65, 2.31], "Ge28": [1.44, 8.95, 0.87], "Ge29": [6.85, 10.19, 9.77], "Ge30": [10.19, 4.72, 0.58], "Ge31": [7.69, 1.38, 10.78], "Ge32": [10.72, -0.07, 6.69], "Ge33": [2.62, 2.39, 5.06], "Ge34": [10.13, 0.33, 1.5], "O36": [2.89, 10.32, 4.26], "O37": [3.9, 3.32, 9.66], "O38": [3.12, 5.47, 3.13], "O39": [0.88, 1.46, 0.43], "O40": [8.91, 6.6, 8.24], "O41": [0.99, 5.71, 1.26], "O42": [0.98, 7.69, 10.92], "O43": [11.41, 3.5, 0.44], "O44": [4.34, 0.29, 2.53], "O47": [7.92, 8.95, 4.85], "O48": [11.35, 1.35, 2.21], "O49": [7.28, 4.3, 8.68], "O50": [7.65, 4.33, 5.9], "O52": [0.3, 5.82, 3.8], "O53": [1.66, 3.82, 5.13], "O54": [7.28, 0.09, 9.71], "O55": [3.61, 6.36, 0.23], "O56": [4.44, 0.01, 7.91], "O57": [6.33, 2.43, 11.03], "O58": [3.16, 9.03, 1.17], "O60": [2.97, 5.71, 8.3], "O61": [5.19, 0.45, 5.18], "O62": [8.58, 6.17, 4.12], "O64": [1.72, 0.96, 4.6], "O65": [11.64, 1.91, 9.18], "O66": [6.39, 2.11, 2.74], "O67": [7.89, 8.08, 2.21], "O68": [5.73, 7.27, 5.07], "O69": [1.95, 1.14, 9.24], "O70": [0.05, 10.43, 4.13], "O72": [3.47, 6.25, 5.55], "O76": [10.77, -0.23, -0.03], "O78": [0.85, 10.56, 0.73], "O79": [4.21, 2.82, 1.09], "O80": [6.29, 2.09, 7.19], "O81": [4.25, 0.62, 10.63], "O83": [0.46, 8.31, 2.2], "O84": [8.98, 2.26, 10.02], "O85": [7.46, 10.06, 0.07], "O86": [5.76, 7.93, 0.28], "O87": [-0.08, 1.04, 6.99], "O88": [5.61, 9.94, 3.66], "O89": [9.17, 2.13, 3.62], "O90": [10.31, 8.48, 3.81], "O91": [9.55, 0.94, 7.51], "O92": [8.6, 1.13, 1.02], "O93": [7.96, 9.27, 8.78], "O96": [9.59, 5.15, 10.38], "O97": [1.39, 3.38, 7.93], "O98": [1.5, 10.79, 6.62], "O99": [1.41, 4.72, 10.26], "O100": [1.31, 3.29, 2.55], "O101": [10.65, 6.14, 1.51], "O102": [3.39, 2.1, 6.58], "O103": [9.78, 10.72, 2.36], "O105": [10.05, 11.41, 4.93], "O106": [8.76, 4.09, 1.33], "O107": [3.87, 2.75, 3.9], "Re108": [8.05, 2.93, 2.62]}}]}